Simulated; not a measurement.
{"formula": "Na2Fe3F8", "space_group": "C2/m", "property": "effective masses", "method": {"name": "r²SCAN+U without spin–orbit coupling or phonons, as the bare bands' conductivity masses, averaged over each edge's carriers at 300 K", "program": "The DFT code and BoltzTraP2 26.3.1"}, "notes": ["A carrier's mass is the harmonic mean over directions.", "The distance to the next band is the least at one k-point, among the states within 0.1 eV of the edge.", "A density-of-states mass is that of one band with both spins which would hold as many carriers.", "The moments are held in their order, which a real crystal may have lost at 300 K. Another order, even of nearly the same energy, can halve or double a heavy mass.", "Values are capped at 50 mₑ. A heavier mass is only rough, and the interpolation's noise can make it far too light.", "These masses can depend strongly on the U, and with the same U two codes differed by a quarter in one of our tests. Real carriers in such a crystal may hop as small polarons, which are left out.", "Coordinates of k are in the reciprocal axes of the conventional cell.", "The remaining notes are on the crystal's structure and ground state.", "In our tests on five chlorides and bromides, the gap in r²SCAN with a U was up to 1.5 eV too narrow. We have tested no fluoride, whose gap may be several eV too narrow.", "r²SCAN+U can choose the wrong magnetic order, or give one to a crystal that really has none."], "caution": "Some of these results are doubtful; see the notes after them.", "values": {"electron_mass_mₑ": 0.57, "electron_masses_by_direction_mₑ": {"at 4° from the normal to the bc plane": 0.6, "across that direction": 0.55}, "electron_density_of_states_mass_mₑ": 0.36, "effective_density_of_conduction_states_at_300_K_per_cm3": 5.3e+18, "conduction_bottom_at": "Γ", "distance_to_the_next_conduction_band_of_its_spin_eV": 4.72, "distance_to_the_conduction_bottom_of_the_other_spin_eV": 0.35, "hole_mass_mₑ": "over 50", "hole_masses_by_direction_mₑ": {"along b": 22, "at 5° from a": "over 50", "at 5° from the normal to the ab plane": "over 50"}, "hole_density_of_states_mass_mₑ": 22, "effective_density_of_valence_states_at_300_K_per_cm3": 2.6e+21, "valence_top_at": "zone-boundary point k = (0, 0, 0.5)", "distance_to_the_next_valence_band_of_its_spin_eV": 0.11, "distance_to_the_valence_top_of_the_other_spin_eV": 1.58}, "structure": {"cell": {"a": 11.169, "b": 6.408, "c": 5.314, "beta": 111.97}, "sites": [["Na", "4i", 0.2809, 0, 0.842], ["Fe", "2a", 0, 0, 0], ["Fe", "4h", 0, 0.2597, 0.5], ["F", "4i", 0.1049, 0, 0.4221], ["F", "4i", 0.3996, 0, 0.5845], ["F", "8j", 0.1114, 0.2168, 0.8975]], "relaxed_in": "r²SCAN+U (U = 2.5 eV on Fe)", "starting_structure": "a guess, made by putting other elements into a known structure and scaling its cell"}, "ground_state": {"method": "r²SCAN+U", "program": "dft", "energy_above_hull_meV_per_atom": 33, "magnetic_order": "ferromagnetic", "kind_of_order_is_decided_in_this_method": false}, "notes_on_the_results": {"notes": ["Holes, whose edge lies at the zone-boundary point k = (0, 0, 0.5): 22.2 mₑ along b, 850 at 5° from a and 3400 at 5° from the normal to the ab plane, with a harmonic mean of 65. Their density-of-states mass, that of one band with both spins which would hold as many carriers as all their valleys do, is 22.3 mₑ. At the edge's own wavevector, the next band of its spin lies 0.30 eV lower. Among the states within 0.1 eV of the edge, that vertical distance falls to about 0.11 eV. The other spin's edge lies about 1.58 eV lower.", "The remaining notes are on the crystal's structure and ground state.", "The magnetic order is undecided, since the lowest states are too close to rank with confidence.", "The gap depends on the order: in r²SCAN+U and on the same k-points, another state, with opposed spins and no net moment, has a gap that is 0.18 eV wider."], "on_the_method": {"known_error": "We have no test on magnets or on bands as narrow as its holes', whose masses depend strongly on the functional and the U, and whose real carriers often hop as small polarons."}}, "run_times": {"this_property": ["r²SCAN+U single point with band energies, 5 runs (13 atoms, 216 k-points, spin-polarised): from 13 s (bands at 94 k-points) to 61 s (bands at 320 k-points) on 16 vCPUs (Intel Xeon), summing to 3.0 min.", "BoltzTraP2, band interpolation and Boltzmann transport (13 atoms, 5 bands, 399 irreducible k-points): 9 s on 4 vCPUs (Intel Xeon).", "Together these used 49 vCPU-minutes."]}}